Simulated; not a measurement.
{"formula": "Ba2LaReO6", "space_group": "Fm-3m", "property": "magnetic moments under pressure", "method": {"name": "r²SCAN, from cells of slightly less and more volume with the shape and atoms relaxed, at 0 K", "program": "dft", "known_error": "In our tests of r²SCAN on three strongly magnetic metals, the net moment's fall with pressure was within 12% of the measured one in two of them, but three times too small in YFe₂, and in 29 crystals whose d ln m/d ln V was 1 or more, another meta-GGA found no magnetic order in half, and typically differed by a factor of two in the rest."}, "notes": ["The values leave out spin–orbit coupling.", "The remaining notes are on the crystal's structure and ground state.", "A real form can lie above another if it is made at high pressure or temperature. DFT can also misrank two forms, as r²SCAN puts rutile above anatase, and hcp Co above bcc.", "Without a U, r²SCAN can turn an insulating oxide or halide with moments into a metal.", "The magnetic orders were compared without spin–orbit coupling, which is strong on Re, and can change which is lowest.", "r²SCAN can give a metal moments that are too large, or that the real one lacks, and can choose the wrong order."], "caution": "The crystal's structure or ground state is in some doubt; see the notes after the results.", "values": {"log_moment_slope_with_log_volume": 0.07, "hydrostatic_bulk_modulus_GPa": 139}, "structure": {"cell": {"a": 8.617}, "sites": [["Ba", "8c", 0.25, 0.25, 0.25], ["La", "4a", 0, 0, 0], ["Re", "4b", 0.5, 0.5, 0.5], ["O", "24e", 0.2727, 0, 0]], "relaxed_in": "r²SCAN", "starting_structure": "a calculated one from the Materials Project"}, "ground_state": {"method": "r²SCAN", "program": "dft", "energy_above_hull_meV_per_atom": 41, "magnetic_order": "ferromagnetic", "kind_of_order_is_decided_in_this_method": false}, "notes_on_the_results": {"notes": ["With 2% less and more volume (steps of 0.02 in ln V), and the shape and atoms relaxed, in the same magnetic order, the pressure changes by +2.91 and −2.65 GPa, which is a bulk modulus of 139 GPa.", "The integral of the spin density's size, which is 0.21 μB per atom, changes by −0.15% when squeezed and by +0.15% when stretched, so d ln m/d ln V is 0.07. The net moment doesn't change.", "The remaining notes are on the crystal's structure and ground state.", "Another structure of this formula, one built by analogy with a form of Ba₂ErReO₆, in space group C2/m, lies 11 meV per atom below the crystal.", "The magnetic order is undecided, since the lowest states are too close to rank with confidence.", "The Re ions lie on a symmetry axis and, by a rough count from the net moment, may have their d level partly filled. Uniform strains that split it led to no clearly lower state, but no run started from a Jahn–Teller distortion that alternates from ion to ion. So r²SCAN could have missed a gap that needs such a distortion, or an order of the orbitals or charges."]}, "run_times": {"this_property": ["r²SCAN relaxation in a fixed cell, 3 runs (10 atoms, 8×8×8 k-mesh, spin-polarised): from 10 s (1 step) to 10 s (3 steps) on 16 vCPUs (AMD EPYC), summing to 30 s."]}}